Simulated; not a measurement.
{"property": "core-level binding energies and their shifts (XPS)", "surface": "hydroxylated MgO(111), with 13.1 bridging OH per nm²", "species": "ZrCl4 (zirconium tetrachloride), adsorbed whole. Its Zr is bonded to 3 O of the surface. It accepts 6 hydrogen bonds.", "structure_from": "r²SCAN+rVV10 in our DFT code relaxed it, after a search with a learned potential. It's the lowest structure found in which the adsorbate stays whole, and its reactions, which may lead lower, weren't searched for. In that functional it lies at -2.56 eV from the clean slab and the free adsorbate.", "series": ["Core levels after adsorption of the compounds MCl4 on hydroxylated MgO(111), with 13.1 bridging OH per nm², changing the central atom M", "Core levels after adsorption of ZrCl4 on hydroxylated crystalline oxides, changing the oxide"], "slab": "The slab was cut from the bulk crystal, with 3 layers of Mg, of which the lowest is held. Both its outer planes are of OH. Here its cell has 24 H, 48 O, 36 Mg, Zr and 4 Cl in all, on 0.91 nm², which makes 1.09 of the added species per nm².", "definition": "A binding energy is the energy that takes one electron out of that atom's core shell, with the other electrons relaxed and the nuclei held, as in the main line of an X-ray photoelectron spectrum (XPS). It counts from the clean face's vacuum level, with the substrate's own lines held where they are on the clean face, as spectra are aligned in practice. A measured spectrum counts from the sample's Fermi level, and so lies several eV lower, so it's the distances between the lines here, the substrate's included, that compare with one. A shift is this line less the other, so that a positive one is a higher binding energy. Its initial-state part is the change in the depth of the shell's Kohn–Sham level without a hole, and its final-state part is the rest, which is negative where the hole is better screened. Satellites, multiplets and vibrations are left out.", "method": "Plane-wave PAW DFT in VASP 6.6.1, in r²SCAN, HSE06 and PBEsol, all on that one structure, with a cutoff of 450 eV, real-space projectors, Gaussian smearing of 0.05 eV, the Γ point, and the Coulomb kernel cut off across the vacuum. The PAW files are H, O, Mg_GW, Zr_sv and Cl_GW. Each energy is the difference of two self-consistent total energies, with and without the hole (ΔSCF). The hole is spherical and has no spin, and the rest of the core is frozen. The runs have no spin. The electron leaves the slab. Our own classical correction turns the thin slab, with a hole in every cell, into a thick solid with one hole. It treats the hole as a charge in a layered dielectric (after Komsa and Pasquarello, Phys. Rev. Lett. 110, 095505, 2013), whose permittivity is the slab's own answer to a field in r²SCAN. With a hole the bands' fillings are held, with few or no empty bands, so VASP's warnings of too few bands and of their order are expected. The energy is minimised until a step gains under 3 meV, or for at most 16 steps (twice, if those still gain over 30), in PBEsol from the ground state's orbitals, and then in each other functional from the last one's. That aims at the state which grows out of the ground state, though where the hole pulls an empty level down, electrons can drift into it. Charges are Bader's, from critic2, and count the hole's own. They're only a rough guide to a shift, since a hole makes its atom's basin swell, and the border between two atoms of one element moves easily. So a species' gain of Bader electrons overstates what the hole draws from the slab, most of all where its atom is bonded to the surface. A bond here is a distance within about 0.4 Å of the sum of two covalent radii.", "scale": "The calculation gives only differences, so each functional is made to match one measured line of each element, which no shift depends on: Zr 3d5/2 at 178.8 eV from the Fermi level in zirconium (as given by the X-Ray Data Booklet), with HSE06 made to match r²SCAN on ZrCl4 gas instead; Cl 2p3/2 at 207.39 eV in HCl gas (as given by Beach, 1985); O 1s at 539.9 eV in H2O gas (as given by Ozaki et al., 2016); Mg 2p3/2 at 49.5 eV from the Fermi level in magnesium (as given by the X-Ray Data Booklet), with HSE06 made to match r²SCAN on MgCp2 gas instead. ", "known_errors": "Our lab check was on OH, water and small molecules on oxides, half of them on TiO₂. r²SCAN missed 14 measured shifts between two lines of one element in one sample by 0.30 eV on average, or 11% of their mean size (HSE06 by 0.31 eV and PBEsol by 0.29 eV), and by 1.1 at most, and had the right sign in 14 of the 14 of 0.2 eV or more. It missed 4 distances between lines of unlike elements by 0.34 eV on average, or 0.16% (HSE06 by 0.26 eV and PBEsol by 0.53 eV), and by 0.5 at most. That met our own marks. It had no case like this one, with such a species on this sort of substrate, so these values' errors may be larger. A transition metal's own line in a compound is less sure: r²SCAN missed 6 measured shifts of Ti, Cr, Fe and Co between gases by 0.45 eV on average, or 18% (HSE06 by 0.30 eV). The scale of Zr and Mg is set in a metallic crystal, and carries over to other materials less well. On such scales r²SCAN's binding energies of gases were off from measurements by -0.1 to +0.1 eV for Sn, -1.2 to -0.3 eV for Ti, -1.1 to -0.3 eV for Cr, +0.3 to +0.4 eV for Fe and +0.2 to +0.9 eV for Co (at most 0.3%), and no other element was tested. A distance between such a line and another element's has that error too, and shifts between like compounds should be surer. On the molecules by which we chose the PAW files, r²SCAN's shifts differed on average from those of all-electron PySCF, whose whole core relaxes, by 0.05 eV for Zr (2%; 4 molecules; 0.05 eV in the final-state part alone), 0.09 eV for Cl (3%; 7 molecules; 0.03 eV in the final-state part alone), 0.03 eV for O (2%; 8 molecules; 0.05 eV in the final-state part alone) and 0.29 eV for Mg (12%; 4 molecules; 0.07 eV in the final-state part alone). In tests on a few insulators and semiconductors, a line moved by 0.03 eV on average and 0.16 at most with the holes twice as far apart, at the same coverage (21 holes, in PBEsol); by 0.03 eV on average and 0.10 at most with a thicker slab (9 holes, in PBEsol); by 0.01 eV on average and 0.08 at most with a finer k-mesh (15 holes, in PBEsol); by 0.03 eV on average and 0.13 at most with a cutoff of 600 eV and exact projectors (9 holes, in r²SCAN). Between our thin slabs of one compound, the distance of the substrate's own lines from each other varies by up to about 0.4 eV (0.7 in SrTiO₃). No shift of a surface species from a free molecule was checked against measurements, and such a one also has the error of the face's vacuum level. The lines are for this coverage, and include the field of the species in the other cells. In three PBEsol tests outside metals, a quarter of the coverage moved a line by 0.14 to 0.37 eV, or 14 to 27% of the species' change to the vacuum level. A line also depends on its structure: bonds 0.02 Å shorter moved one molecule's Hf 4f by 0.22 eV.", "substrate": {"about": "Its own lines are of a hole on one atom near the clean slab's middle, which is only 3 Å under its outermost atoms, moved by their initial-state shifts to the mean of that element's atoms there.", "binding_energy_eV": {"Mg 2p3/2": {"r²SCAN": 51.51, "HSE06": 51.55, "PBEsol": 51.35}, "O 1s": {"r²SCAN": 532.23, "HSE06": 532.09, "PBEsol": 532.36}}, "electronic_permittivity_in_the_slab's_middle_in_r²SCAN": 2.9, "change_of_the_vacuum_level_from_the_clean_face's_in_r²SCAN_eV": 3.92}, "lines": [{"line": "Zr 3d5/2", "atom": "Zr1", "which_is": "Zr in ZrCl4, bonded to 4 Cl, and to 3 O of the surface", "atoms_like_it_with_itself": 1, "bond_lengths_ang": {"Cl": [2.46, 2.52, 2.52, 2.53], "surface O": [2.24, 2.3, 2.3]}, "height_over_the_clean_face's_outermost_heavy_atom_ang": 1.8, "binding_energy_eV": {"r²SCAN": 185.01, "HSE06": 184.98, "PBEsol": 184.61}, "shifts": [{"from": "free ZrCl4's Zr bonded to 4 Cl", "eV": {"r²SCAN": -4.34, "HSE06": -4.37, "PBEsol": -4.35}, "initial-state_part_in_r²SCAN_eV": -3.26, "final-state_part_in_r²SCAN_eV": -1.08}], "in_r²SCAN": {"bader_charge_without_and_with_the_hole_e": [2.5, 2.42], "species'_gain_of_bader_electrons_with_the_hole": 0.37, "correction_for_the_hole's_images_already_included_eV": 3.39}}, {"line": "Cl 2p3/2", "atom": "Cl2", "which_is": "Cl in ZrCl4, bonded to Zr", "atoms_like_it_with_itself": 4, "bond_lengths_ang": {"Zr": [2.53]}, "hydrogen_bonds": ["accepted from O, 2.06 Å from the H"], "height_over_the_clean_face's_outermost_heavy_atom_ang": 2.9, "binding_energy_eV": {"r²SCAN": 200.65, "HSE06": 200.6, "PBEsol": 200.76}, "shifts": [{"from": "free ZrCl4's Cl bonded to Zr", "eV": {"r²SCAN": -5.35, "HSE06": -5.43, "PBEsol": -5.24}, "initial-state_part_in_r²SCAN_eV": -4.45, "final-state_part_in_r²SCAN_eV": -0.9}], "in_r²SCAN": {"bader_charge_without_and_with_the_hole_e": [-0.67, 0.05], "species'_gain_of_bader_electrons_with_the_hole": 0.18, "range_of_the_like_atoms'_initial-state_shifts_from_this_one_eV": [0.0, 0.07], "correction_for_the_hole's_images_already_included_eV": 3.48}}, {"line": "O 1s", "atom": "O3", "which_is": "surface O bonded to H and 3 Mg, and to Zr of the species", "atoms_like_it_with_itself": 3, "bond_lengths_ang": {"H": [0.97], "Mg": [2.07, 2.08, 2.29], "species Zr": [2.3]}, "hydrogen_bonds": ["donated to Cl, 2.21 Å from the H"], "height_over_the_clean_face's_outermost_heavy_atom_ang": 0.2, "binding_energy_eV": {"r²SCAN": 534.33, "HSE06": 534.24, "PBEsol": 534.31}, "shifts": [{"from": "the substrate's own line", "eV": {"r²SCAN": 2.1, "HSE06": 2.15, "PBEsol": 1.95}, "initial-state_part_in_r²SCAN_eV": 1.86, "final-state_part_in_r²SCAN_eV": 0.24}], "in_r²SCAN": {"bader_charge_without_and_with_the_hole_e": [-1.44, null], "range_of_the_like_atoms'_initial-state_shifts_from_this_one_eV": [0.0, 0.06], "correction_for_the_hole's_images_already_included_eV": 3.25}}], "agreement_of_the_functionals": {"shifts_whose_sign_they_agree_on": 3, "shifts_whose_sign_they_disagree_on": 0, "their_mean_span": "0.14 eV, or 3% of the shifts' mean size"}, "clean_face's_top_atoms'_binding_energies_in_r²SCAN_eV": ["O bonded to H and 3 Mg, 0.0 Å deep: 534.41", "O bonded to 6 Mg, 2.3 Å deep: 532.23"], "structure": {"about": "In Å, with z along the outward normal. The atoms with lines are numbered, and the rest of the species and the slab's nearest atoms follow.", "cell_ang": [[10.276, 0.0, 0.0], [-5.138, 8.899, 0.0], [0.0, 0.0, 21.0]], "atoms": ["Zr1 0.00 0.00 0.00", "Cl2 1.15 1.99 1.05", "O3 -1.59 -0.09 -1.65", "Cl -2.00 1.23 0.91", "Cl -1.13 -1.95 0.98", "Cl 2.07 -1.12 0.91", "H -2.27 0.13 -0.99", "H 1.10 1.89 -1.01", "Mg -0.93 -1.62 -2.89", "Mg -0.93 1.43 -2.92", "H -1.70 -2.94 -0.90", "H 1.24 -1.90 -0.99", "O 0.74 1.28 -1.69", "Mg -3.50 -0.10 -2.93", "O 0.72 -1.42 -1.65", "H 3.27 -0.17 -0.88", "H -1.78 2.74 -0.88", "O -0.06 -0.10 -4.05", "H 3.32 -3.00 -0.85", "H -4.26 1.37 -0.85", "O -1.76 2.87 -1.84", "H 3.28 2.86 -0.86", "O -1.77 -3.07 -1.85", "H 0.84 4.27 -0.86", "O -2.62 -1.56 -4.10", "O -2.62 1.37 -4.10", "O -4.27 1.36 -1.81", "O -4.29 -1.56 -1.81", "H -4.29 -1.56 -0.86", "O 3.36 -0.09 -1.84"]}, "run_times": ["the ground state of a slab in VASP, in PBEsol and then r²SCAN and then HSE06, with its answer to a field (113 atoms): 579 s on 16 vCPUs (Intel Xeon).", "a core hole of a slab in VASP, in PBEsol and then r²SCAN and then HSE06, 3 runs (113 atoms): 306 to 377 s each on 16 vCPUs (AMD EPYC, Intel Xeon)."]}